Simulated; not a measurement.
{"formula": "La3Ag2Sn", "space_group": "Cmmm", "property": "barrier to an atom's migration", "of": {"atom": "La", "mechanism": "interstitial", "path": "the easiest that leads in all three directions"}, "method": {"name": "r²SCAN in a supercell, on paths from nudged elastic bands in the learned potential PET-OMat", "program": "The DFT code, with UPET 0.3.1 and ASE 3.30 for the paths", "known_error": ""}, "notes": ["The barrier is the least energy, above the lowest form of one isolated interstitial, at which the hops that were found join into one network in three directions. The energy to make the interstitial, its binding to other defects, and zero-point motion are left out.", "The supercell has 54 atoms and repeats every 11.3 Å, with the crystal's lattice held. The interstitial is neutral, since the crystal is a metal.", "The potential's own figures and the hops' lengths come from structures that the learned potential PET-OMat relaxed and DFT didn't. The potential was trained on PBE.", "Within one search, any second potential only recalculates the energies, with no atom moved, and its figures aren't given here.", "An element's sites are numbered in the order in which the structure lists them.", "The search follows a limited number of forms and hops, and can miss a lower path.", "Fixed settings of the search for hops, unless a run says otherwise: BFGS relaxes the defect's forms to 0.015 eV/Å or for 150 steps, whichever comes first. Each hop is first relaxed halfway along, in up to 5 of the roomiest ways past the atoms in between. Only hops that may bear on a barrier, and a few more, get a band, by one of those ways. Another way gets one only if its middle lies below that band's top, so a lower way can be missed. A band starts with 5 to 9 images between its ends, and has springs of 1 eV/Å² and the improved tangent. FIRE moves it to 0.3 eV/Å or for 25 steps, and then, with its top image climbing and looser limits for the others, to 0.04 eV/Å or for 80 steps. A band that passes a resting place is split there. A top image that hasn't settled is then moved on its own, by BFGS. A hop is given up if its ends relax to other places, if over 0.12 eV/Å is left on its top image, or if an atom jumps over 2.2 Å between images. In a larger cell BFGS relaxes each form and saddle to 0.01 eV/Å or for 110 steps, with a saddle kept from moving along its unstable mode, or along its band if none is found. It counts as lost there if its fastest atom's distance to one of its 4 nearest neighbours changes by over 0.3 Å. Any band still running 120 minutes into the search is stopped, and so is any relaxation at 180 minutes.", "Fixed settings of the denser bands in PET-OMat: up to 12 hops that still have no saddle, and may decide the easiest path or the barrier that was asked for, get such bands from two starts, and keep the lower. Those have 7 to 35 images between their ends, whatever number the run has set, and springs of 5 eV/Å². FIRE moves them whole for up to 250 steps, and only then do their top images climb, by BFGS. They are given up 220 minutes into the search, and in this potential the search's other two limits on time are 180 minutes longer than usual.", "Fixed settings of DFT's correction of a hop: it takes up to 10 quasi-Newton steps, which start from the potential's force constants and move no atom over 0.2 Å. They end once the next is predicted to change the energy by under 0.02 eV, or 0.06 after the last that is allowed, and that change is added. A saddle whose first forces reach 0.15 eV/Å (rms) is also tested by a step off it, if any step is left.", "The values leave out spin–orbit coupling."], "caution": "Some of these results are doubtful; see the notes after them.", "structure": {"cell": {"a": 5.294, "b": 15.944, "c": 4.119}, "sites": [["La", "2a", 0, 0, 0], ["La", "4i", 0, 0.333, 0], ["Ag", "4j", 0, 0.1713, 0.5], ["Sn", "2c", 0.5, 0, 0.5]], "relaxed_in": "r²SCAN", "starting_structure": "a calculated one from the Alexandria database"}, "values": {"barrier_in_all_three_directions_eV": 0.89, "hops_calculated_in_DFT": [{"between": "form B and form D", "atoms_move_by_Å": [2.76, 1.36], "saddle_above_the_lowest_form_eV": 0.59}, {"between": "form D and form D", "atoms_move_by_Å": [2.72, 1.36, 1.36], "saddle_above_the_lowest_form_eV": 0.59}, {"between": "form B and form B", "length_Å": 2.9, "saddle_above_the_lowest_form_eV": 0.6}, {"between": "form A and form C", "atoms_move_by_Å": [2.15, 1.48], "saddle_above_the_lowest_form_eV": 0.89}, {"between": "form B and form C", "atoms_move_by_Å": [2.89, 2.19, 1.49], "saddle_above_the_lowest_form_eV": 0.95}, {"between": "form C and form D", "atoms_move_by_Å": [2.98, 1.49, 1.36], "saddle_above_the_lowest_form_eV": 0.97}], "energy_above_the_lowest_form_eV": {"the form that turned up along a path": 0.0, "form A": 0.17}, "neighbours_of_the_atom_that_moves_farthest": {"at_the_limiting_saddle": "1 Ag at 2.74 Å and 3 La at 2.89 to 3.07 Å", "nearest_other_atom_there": "Ag at 3.21 Å"}, "by_the_learned_potential_alone": {"barrier_in_all_three_directions_without_size_correction_eV": null, "energies_along_the_limiting_hop_without_size_correction_eV": [0.05, 0.22, 0.41, 0.65, 0.85, 0.53, 0.37], "limiting_hop_bows_by_Å": 0.0}}, "ground_state": {"method": "r²SCAN", "program": "dft", "energy_above_hull_meV_per_atom": 72, "magnetic_order": "ferromagnetic", "kind_of_order_is_decided_in_this_method": false}, "notes_on_the_results": {"notes": ["As the potential relaxes it in this supercell, without DFT, the interstitial can rest in several forms. The lowest turned up only along one of the paths, and is at (0.09, 0.17, 0.50), with 2 Ag at 3.26 to 3.31 Å, 1 Sn at 3.27 Å and 8 La at 3.39 to 3.80 Å (2 atoms of Ag have moved up to 3.8 Å). Form A, which is 0.05 eV higher, is at (0.00, 0.13, 0.50), with 4 La at 3.00 to 3.49 Å, 1 Ag at 3.13 Å and 2 Sn at 3.28 to 3.35 Å (1 atom of Ag has moved 2.6 Å). Form B, which is 0.27 eV higher, is at (0.00, 0.29, 0.50), with 3 Ag at 2.91 to 3.05 Å, 2 La at 3.00 Å and 1 Sn at 3.17 Å (1 atom of Ag has moved 1.0 Å). Form C, which is 0.37 eV higher, is a pair of La atoms 2.97 Å apart, in place of one on a site of La1. Form D, which is 0.43 eV higher, is a pair of La atoms 2.97 Å apart, in place of one on a site of La2.", "The path passes a resting place that DFT didn't calculate, and that the potential, on a structure that it alone relaxed, puts within 0.21 eV of the lowest form. If DFT had it lower than that form, the barrier would be higher by the difference. The path also needs 2 other kinds of hop, with lower saddles, which this calculation left to the potential.", "The barrier isn't corrected for the strain between the defect and its periodic copies, which is often worth 0.1 eV. The potential's correction, from a cell of 324 atoms (20.2 Å), wasn't applied, since its energies shift there against each other by up to 0.35 eV, which is more than strain would explain, so the cell's size may matter more than usual. With the larger cell's energies, the potential's own barrier would go from 0.85 to 0.72 eV. No elastic band was run there, and its forms and saddles were only relaxed again, so one of them may have turned into another.", "The supercell's net moment is 4.9 μB with the interstitial at rest, and 4.2 at the saddle. Each was started from one pattern of spins, and other states of the spins or orbitals, which weren't searched, could shift the barrier.", "On the potential's interstitial and saddle, r²SCAN found forces of 0.08 eV/Å (rms). Relaxing them in r²SCAN moved atoms by up to 0.13 Å. That took 1 step for the interstitial and 1 step for the saddle.", "Of 17 candidate hops, the potential has a finished band for 15. The search dropped 2 of the 17 beforehand, for lying over about 5 eV halfway or for sliding to another resting place. With no correction for the cell's size, it has the limiting hop's top at 0.85 eV. The lowest hops that this calculation left to the potential are one from form B to form D, in which 2 atoms move together, by 1.36 and 0.88 Å, with its top at 0.42 eV; one from form D to form D, in which the interstitial only turns in place, 2 atoms moving by 1.01 and 1.01 Å, at 0.44 eV; one from form A to form B, of 2.85 Å, at 0.48 eV.", "The easiest path, which crosses the crystal along a, takes 0.58 eV, by a calculation that rests partly on structures which only the potential relaxed.", "The potential's own barrier has no value, since the interstitial's forms shift against each other by 0.30 eV between supercells of 54 and 324 atoms. Taken as they stand, its energies give 0.85 eV in this supercell. PET-OMat takes no spins as input, and learned mostly from parallel ones.", "The remaining notes are on the crystal's structure and ground state.", "The magnetic order is undecided, since the lowest states are too close to rank with confidence. DFT often gives a metal weak moments that the real one lacks, so this one's may not be real."]}, "run_times": {"this_property": ["The learned potential PET-OMat, relaxations and nudged elastic bands for an interstitial's hops, then single points of the smaller cell in MACE-MPA-0 (55 atoms, at least 15 paths, minima and saddles relaxed again with 325 atoms): 36 min on 16 vCPUs (AMD EPYC).", "The learned potential PET-OMat, finite-difference Hessian to precondition DFT's steps, 8 runs (55 atoms): 18 to 37 s each on 4 vCPUs (AMD EPYC), summing to 3.7 min.", "r²SCAN single point, 17 runs (55 atoms, 32 k-points, spin-polarised): 4.6 to 15 min each on 16 vCPUs, summing to 3.1 h.", "Together these used 60 vCPU-hours."]}}